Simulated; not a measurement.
{"formula": "FeAl", "space_group": "Cmmm", "property": "Bader charges", "method": {"name": "r²SCAN, with Bader's analysis of the density", "program": "our DFT code", "known_error": "In our tests on over 100 crystals, our DFT code's and VASP's mean charges of an element differed by 0.01 e in the median, and by about 0.3 e at most, in perchlorates, where our DFT code's match a calculation with all the electrons."}, "notes": ["Sites are numbered by element in the order of the structure's list, and are given only where an element's atoms differ by 0.05 e or more.", "A Bader charge is not an oxidation state: in a salt it's usually smaller, and in an alloy it also counts how the atoms share the space.", "Our own script averages the atoms' charges, and gives any maximum of the density on a bond between two like atoms of a non-metal or metalloid to those atoms.", "Electrons between the atoms, as in an electride, count as an atom's unless the density has a maximum there.", "The remaining notes are on the crystal's structure and ground state.", "r²SCAN puts the magnetic metals Cr, Fe and Co too low in energy beside many of their compounds, so one that has been made can seem unstable, most of all where that element is among its competing phases.", "r²SCAN can give a metal moments that are too large, or that the real one lacks, and can choose the wrong order."], "caution": "The crystal's structure or ground state is in some doubt; see the notes after the results.", "structure": {"cell": {"a": 3.849, "b": 11.851, "c": 3.356}, "sites": [["Fe", "2a", 0, 0, 0], ["Fe", "4j", 0, 0.1589, 0.5], ["Al", "2c", 0.5, 0, 0.5], ["Al", "4i", 0, 0.3274, 0]], "relaxed_in": "r²SCAN", "starting_structure": "a calculated one from the Alexandria database"}, "values": {"mean_charges_e": {"Fe": -1.11, "Al": 1.11}, "charges_of_unlike_sites_e": {"Fe1": -0.78, "Fe2": -1.28, "Al1": 1.03, "Al2": 1.15}, "mean_basin_volumes_Å3": {"Fe": 16.5, "Al": 9.0}}, "ground_state": {"method": "r²SCAN", "program": "our DFT code", "energy_above_hull_meV_per_atom": 16, "magnetic_order": "antiferromagnetic"}, "notes_on_the_results": {"notes": ["The remaining notes are on the crystal's structure and ground state.", "The crystal's relaxation moved far from the starting structure.", "In its magnetic order, a distortion strains the crystal by up to 0.9% and shifts atoms by up to 0.03 Å, which is averaged out in the structure that is given."]}, "run_times": {"this_property": ["Our DFT code, r²SCAN single point with Bader charges (12 atoms, 720 k-points, spin-polarised): 37 s on 16 vCPUs (AMD EPYC)."]}}